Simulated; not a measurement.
{"formula": "Hf3Ni4Sb4", "space_group": "I-42m", "property": "dielectric response", "method": {"name": "r²SCAN perturbation theory, at 0 K", "program": "dft"}, "notes": ["In our tests on crystals that have gaps under 1.5 eV and no Pb or Bi, the electronic permittivity was up to 40% off.", "The indices and the reflectance, at normal incidence, hold well below the gap and above the vibrations, and the polarisability is by Clausius and Mossotti's relation. A single permittivity is a mean over directions, and the single index and the reflectance follow from the mean electronic permittivity. The principal indices are listed lowest first, and the birefringence is their spread.", "Tensors have x along a and y in the plane of a and b, and a Born tensor is that of the atom at its site's listed position, with a row for each direction of the field. An element's sites are numbered in the structure's order.", "The listed frequencies are harmonic, at Γ and transverse, with each degenerate set given once. Stability away from Γ wasn't calculated.", "The static permittivity is for a cell that keeps its shape, so it leaves out any part from a piezoelectric strain.", "The values leave out spin–orbit coupling."], "caution": "Some of these results are doubtful; see the notes after them.", "values": {"static_permittivity": 21.0, "electronic_permittivity": 17.4, "ionic_permittivity": 3.6, "refractive_index": 4.18, "principal_refractive_indices": [4.149, 4.191, 4.191], "birefringence": 0.042, "reflectance_below_the_gap": 0.377, "electronic_polarisability_Å3_per_formula_unit": 43.9, "static_permittivity_tensor": [[21.2, 0, 0], [0, 21.2, 0], [0, 0, 20.7]], "electronic_permittivity_tensor": [[17.6, 0, 0], [0, 17.6, 0], [0, 0, 17.2]], "born_charges_e": [{"site": "Hf1", "mean": 2.74, "tensor": [[3.03, 0, 0], [0, 3.03, 0], [0, 0, 2.17]]}, {"site": "Hf2", "mean": 2.61, "tensor": [[2.51, 0.47, 0], [-0.47, 2.51, 0], [0, 0, 2.81]]}, {"site": "Ni", "mean": -3.0, "tensor": [[-3.01, 0.22, -0.01], [0.22, -3.01, -0.01], [-0.48, -0.48, -2.96]]}, {"site": "Sb1", "mean": 0.77, "tensor": [[1.16, 0, 0], [0, 0.53, 0], [0, 0, 0.62]]}, {"site": "Sb2", "mean": 1.24, "tensor": [[1.16, 0.01, 0], [0.01, 1.16, 0], [0, 0, 1.4]]}], "infrared_active_frequencies_cm-1": [95, 100, 107, 110, 152, 160, 163, 193, 199, 218, 218, 224, 229, 237], "permittivity_that_each_adds": [0.02, 0.01, 0.01, 0.07, 0.01, 0.11, 0.04, 0.07, 0.06, 0.01, 0.1, 1.5, 0.97, 0.62], "other_optical_frequencies_cm-1": [120, 137, 161, 205, 218, 229, 235], "highest_polar_longitudinal_frequency_cm-1": 250}, "structure": {"cell": {"a": 6.04, "c": 11.932}, "sites": [["Hf", "2a", 0, 0, 0], ["Hf", "4d", 0, 0.5, 0.25], ["Ni", "8i", 0.2393, 0.2393, 0.1292], ["Sb", "4c", 0, 0.5, 0], ["Sb", "4e", 0, 0, 0.2627]], "relaxed_in": "r²SCAN", "starting_structure": "a calculated one from the Open Quantum Materials Database"}, "ground_state": {"method": "r²SCAN", "program": "dft", "energy_above_hull_meV_per_atom": 0, "magnetic_order": "none"}, "notes_on_the_results": {"notes": ["The k-mesh may be coarse for the vibrations. It wasn't refined further, since a small error in their forces would change the static permittivity by under 4%.", "The least direct gap is only 1.14 eV in r²SCAN, whose gaps are usually too narrow, so the electronic permittivity and the figures that grow with it may be too large. In our tests r²SCAN's ε∞ was 7% above measurement in GaAs, but 29% in Cu₂O, whose band edge has d states.", "Of the 3.60 that the ions add to the mean permittivity, 1.50 comes from the vibration at 224 cm⁻¹ (kinetic energy 71% Ni, 18% Sb and 11% Hf), 0.97 from that at 229 cm⁻¹ (82% Ni and 11% Sb) and 0.62 from that at 237 cm⁻¹ (64% Ni and 27% Sb). The lowest vibration that adds 0.1 or more is at 160 cm⁻¹ (36% Sb, 36% Ni and 28% Hf), and adds 0.11. The polar vibrations' mean frequency, weighted by what each adds and taken over inverse squares, is 215 cm⁻¹.", "The lowest optical vibration's kinetic energy is 52% Sb and 46% Hf, and the highest one's 64% Ni and 27% Sb.", "The remaining notes are on the crystal's structure and ground state.", "Without spin–orbit coupling, a narrow gap in r²SCAN of a compound of Sb, Te, Hg or Tl can be too wide as well as too narrow."], "on_the_method": {"known_error": "In our tests against measurements, in r²SCAN, electronic permittivities over 5, in transition metals' compounds, were typically 16% too high (12 crystals), and static ones from 20 to 40 were 16% off (20, mostly measured at room temperature)."}}, "run_times": {"this_property": ["r²SCAN DFPT Γ-point phonons, permittivity and Born charges with their ground state (11 atoms, 5×5×5 k-mesh, further k-points of its own for the field's response): 3.6 min on 16 vCPUs (Intel Xeon)."]}}